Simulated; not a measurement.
{"material": "amorphous SiO₂/largely crystalline HfO₂ with an oxide layer of 75% Sr and 25% Y", "family": "dipole layers between amorphous silica and largely crystalline hafnia", "design": {"dopant": "Y", "codopant": "Sr", "share": 75}, "added_cations_1e14_per_cm2": {"Sr": 5.44, "Y": 1.81}, "method": "Learned potentials made this structure. NEP89 quenched the two films, and PET-MAD relaxed them, and then, with every mass set to 25 u, melted the middle of the stack at 5000 K, held it at 3200 K for 4.5 ps, cooled it to 1400 K in 9 ps and then to 100 K, and relaxed it. r²SCAN at 500 eV (PAW, Γ point, dipole correction) then relaxed it for up to 12 steps, towards 0.12 eV/Å. Atoms tagged 0 stayed where the potentials put them, and those tagged 2 moved as one body. The undoped stacks' and crystalline oxides' values were calculated beforehand in the DFT code, with the same PAW files. A threshold shift is the vacuum step of a blank, which is the same stack with a layer of HfO₂, less this stack's.", "check_against_measurements": "This method missed its check: for six elements, differences between mean shifts were 0.32 V off, where 0.25 was allowed and predicting no change gives 0.44. That supports a large change's direction, and not its size. The other quantities are unchecked. Measured with Sr alone, in other stacks: the most negative of five caps of unknown dose (Kirsch et al., Applied Physics Letters, 2008), whose shifts were 0.25 to 0.6 V in size (Sivasubramani et al., VLSI Symposium 2007). Measured with Y alone, in other stacks: −0.14 V for 0.1 nm of its oxide, and −0.22 V for 0.7 nm (Zheng et al., IEEE Transactions on Electron Devices, 2022).", "limits": "There is no silicon channel, gate metal or fixed charge, and the layer was put at the interface by hand. The potentials have no explicit long-range electrostatics. PET-MAD's energies favour large dipoles more than r²SCAN's do, so it probably exaggerates differences between layers. The slab's free faces can set its gap. The melt's height is fixed by an assumed volume for each oxide, which the added thickness mostly repeats.", "note": "This is one small glass. Its step scatters from glass to glass by 0.6 to 1.2 V, depending on the layer, so only the mean of many is a prediction. A state's shares are as the DFT code divides it among the atoms, and another division would give other shares.", "zero_of_the_shifts": "The blank only adds HfO₂ to HfO₂, which should shift nothing, yet its vacuum step lies 0.26 ± 0.05 V from that of the stack with no layer, for an unknown cause. So the zero of these shifts is unsure by about that much, and those from the blank were mostly more negative than the measured ones.", "threshold_shift_of_all_cells_V": {"mean": -1.021, "standard_error": 0.069, "cells": 126, "mean_from_the_stack_with_no_layer": -0.76}, "r2SCAN": {"vacuum_step_hafnia_less_silica_eV": -0.33, "slab_gap_eV": 4.23, "highest_filled_state_shares": {"O": 0.94, "Si": 0.0, "Hf": 0.03, "Y": 0.02, "Sr": 0.0}, "lowest_empty_state_shares": {"O": 0.65, "Si": 0.2, "Hf": 0.02, "Y": 0.01, "Sr": 0.12}, "threshold_shift_V": -0.217, "largest_force_left_eV_per_angstrom": 1.33, "dopants": {"Sr": {"effective_coordination_number": 5.6, "oxygen_bond_angstrom": 2.568, "share_of_its_oxygens_on_Si": 0.58, "share_of_its_oxygens_on_Hf": 0.46}, "Y": {"effective_coordination_number": 5.78, "oxygen_bond_angstrom": 2.28, "share_of_its_oxygens_on_Si": 0.5, "share_of_its_oxygens_on_Hf": 0.5}}, "Si_O_Si_bridges": 44, "oxygens_on_one_Si": 9, "O_O_bonds": 0}, "structure_from_the_learned_potentials": {"cell_angstrom": [10.5, 10.5, 29.0], "elements": "O O Si Si O O O O O Si O O O Si Si Si O O Si O Si O O Si O Si O Si O O O O O O O Si Si O Si O Si Si Si O O O Si Si O Si O O O O Si O O Si O O O O O O Si O O O O O Si O Hf O O O O Hf Hf Hf O O O O O Hf O Hf O Hf O O O O Hf Hf O O Hf O O O Hf Hf Hf O O O O Hf O O Hf O O Hf Hf O O O O O O O O Hf O Hf O O O O Hf O O O Hf Hf O Hf O O Hf O Y Sr O O Sr O O O Sr O Sr O O Sr O Y Sr", "tags": "01011100010100111110101100111011011000000010000101000001101110110101001122121222111121212111222212121112122211222112112212211112111212212221121211111111111111111", "positions_angstrom": [[4.548, 9.423, 6.285], [9.668, 3.657, 9.372], [1.286, 8.733, 8.894], [1.477, 1.947, 9.989], [7.534, 2.12, 14.418], [5.854, 1.13, 9.675], [8.358, 1.677, 8.456], [8.595, 7.397, 7.749], [8.01, 4.345, 7.561], [4.834, 6.724, 10.26], [7.079, 8.586, 5.796], [0.383, 1.169, 10.932], [4.397, 6.359, 8.672], [4.321, 5.8, 7.176], [8.675, 8.768, 11.691], [5.822, 9.159, 11.876], [8.962, 8.551, 10.111], [7.435, 3.785, 10.729], [8.836, 4.534, 10.476], [0.946, 1.65, 8.438], [9.365, 7.302, 9.168], [2.76, 8.645, 8.207], [4.817, 3.345, 10.227], [6.271, 3.159, 14.17], [8.089, 6.135, 5.57], [7.242, 4.876, 6.216], [7.353, 9.769, 11.706], [4.38, 1.895, 9.753], [8.583, 7.534, 12.668], [6.336, 0.711, 5.314], [5.507, 8.191, 10.53], [1.698, 5.335, 12.447], [6.229, 2.314, 7.353], [6.56, 4.745, 14.467], [4.96, 2.888, 15.056], [0.662, 1.818, 6.827], [0.393, 9.435, 6.22], [3.767, 2.085, 8.287], [6.037, 2.273, 5.755], [2.039, 2.406, 6.251], [8.977, 3.139, 8.024], [6.831, 1.205, 8.354], [0.794, 10.26, 11.66], [0.237, 0.528, 5.921], [6.647, 10.227, 7.732], [4.456, 2.57, 5.614], [3.451, 2.866, 6.87], [3.309, 5.602, 12.607], [1.895, 8.942, 5.778], [0.838, 3.99, 12.091], [9.952, 2.892, 6.742], [6.951, 3.549, 5.244], [3.434, 4.455, 7.152], [9.718, 8.455, 5.626], [8.378, 7.651, 6.162], [2.968, 1.338, 10.397], [1.472, 3.428, 10.671], [3.227, 8.516, 6.633], [5.827, 8.265, 13.27], [9.748, 4.382, 11.819], [1.726, 10.31, 12.931], [3.613, 6.975, 6.305], [6.199, 2.945, 12.537], [5.876, 5.641, 10.86], [6.135, 9.835, 6.235], [8.789, 6.03, 9.946], [0.512, 7.299, 9.071], [4.325, 4.398, 12.404], [0.296, 9.447, 7.833], [5.799, 5.492, 6.61], [5.703, 4.064, 11.374], [1.375, 9.344, 10.407], [1.508, 0.134, 22.226], [5.343, 8.888, 21.747], [9.241, 3.544, 19.781], [0.14, 0.138, 23.699], [8.756, 5.744, 18.612], [9.345, 1.883, 23.327], [1.508, 7.134, 22.225], [9.345, 8.882, 23.329], [6.618, 1.855, 18.104], [1.223, 1.922, 17.953], [0.815, 7.142, 20.056], [9.013, 8.634, 18.321], [5.388, 7.137, 23.705], [7.561, 7.108, 17.528], [8.2, 0.133, 23.755], [5.241, 5.564, 19.547], [2.62, 1.884, 21.943], [10.454, 5.329, 19.584], [4.158, 10.359, 19.237], [8.731, 7.063, 15.89], [0.141, 7.136, 23.7], [8.2, 3.634, 23.754], [4.093, 8.882, 23.33], [6.757, 7.134, 22.232], [6.428, 8.919, 18.04], [0.093, 5.39, 21.742], [2.566, 0.357, 18.072], [7.868, 1.884, 21.943], [3.342, 0.081, 16.294], [9.342, 0.106, 19.933], [7.856, 3.746, 18.326], [1.508, 3.634, 22.226], [5.235, 8.724, 19.683], [8.199, 7.133, 23.756], [5.388, 0.136, 23.704], [7.869, 5.385, 21.942], [2.515, 3.887, 16.044], [5.304, 1.751, 19.583], [7.871, 8.883, 21.943], [5.389, 3.636, 23.706], [4.092, 5.383, 23.332], [1.195, 9.348, 17.881], [1.313, 3.658, 20.044], [4.093, 1.882, 23.332], [8.809, 1.72, 15.971], [6.023, 7.171, 16.047], [0.094, 8.888, 21.743], [5.342, 5.388, 21.748], [3.95, 4.924, 18.12], [0.14, 3.635, 23.698], [2.948, 3.635, 23.754], [3.646, 2.248, 18.683], [3.529, 6.252, 14.082], [10.467, 1.858, 19.594], [6.244, 3.652, 20.016], [6.757, 0.133, 22.232], [6.56, 0.095, 20.121], [8.732, 3.708, 16.517], [0.781, 3.123, 13.42], [2.948, 0.133, 23.754], [7.892, 10.473, 18.507], [0.093, 1.889, 21.741], [2.621, 8.884, 21.939], [1.376, 0.205, 20.084], [9.344, 5.384, 23.328], [6.756, 3.634, 22.232], [5.342, 1.889, 21.748], [2.342, 3.74, 18.02], [6.46, 5.271, 17.861], [2.947, 7.134, 23.753], [0.149, 9.007, 19.557], [2.62, 5.384, 21.941], [7.208, 6.803, 14.225], [8.309, 1.677, 12.024], [4.06, 7.2, 19.547], [9.076, 1.656, 18.046], [5.608, 9.739, 15.827], [4.707, 10.244, 12.129], [0.856, 5.114, 17.842], [7.968, 10.412, 16.39], [3.284, 8.592, 13.077], [6.598, 7.088, 20.043], [2.383, 1.729, 14.596], [10.444, 1.035, 15.336], [9.816, 9.814, 12.21], [10.135, 9.16, 16.014], [3.56, 6.707, 11.35], [4.582, 5.014, 15.852], [0.226, 4.785, 15.499]]}, "structure_after_r2SCAN": {"cell_angstrom": [10.5, 10.5, 29.0], "elements": "O O Si Si O O O O O Si O O O Si Si Si O O Si O Si O O Si O Si O Si O O O O O O O Si Si O Si O Si Si Si O O O Si Si O Si O O O O Si O O Si O O O O O O Si O O O O O Si O Hf O O O O Hf Hf Hf O O O O O Hf O Hf O Hf O O O O Hf Hf O O Hf O O O Hf Hf Hf O O O O Hf O O Hf O O Hf Hf O O O O O O O O Hf O Hf O O O O Hf O O O Hf Hf O Hf O O Hf O Y Sr O O Sr O O O Sr O Sr O O Sr O Y Sr", "tags": "01011100010100111110101100111011011000000010000101000001101110110101001122121222111121212111222212121112122211222112112212211112111212212221121211111111111111111", "positions_angstrom": [[4.548, 9.423, 6.285], [9.593, 3.641, 9.407], [1.286, 8.733, 8.894], [1.589, 1.968, 9.969], [7.616, 1.819, 13.848], [5.902, 1.219, 9.696], [8.358, 1.677, 8.456], [8.595, 7.397, 7.749], [8.01, 4.345, 7.561], [4.794, 6.839, 10.226], [7.079, 8.586, 5.796], [0.645, 1.174, 11.029], [4.397, 6.359, 8.672], [4.321, 5.8, 7.176], [8.65, 8.845, 11.556], [5.737, 9.168, 11.849], [8.939, 8.664, 9.97], [7.445, 3.953, 10.775], [8.846, 4.634, 10.474], [0.946, 1.65, 8.438], [9.376, 7.354, 9.144], [2.76, 8.645, 8.207], [4.932, 3.585, 9.949], [6.392, 2.906, 13.678], [8.089, 6.135, 5.57], [7.242, 4.876, 6.216], [7.284, 9.76, 11.588], [4.466, 2.074, 9.728], [8.799, 7.611, 12.514], [6.336, 0.711, 5.314], [5.316, 8.383, 10.414], [1.69, 5.364, 12.373], [6.229, 2.314, 7.353], [6.663, 4.472, 13.88], [5.203, 2.532, 14.64], [0.662, 1.818, 6.827], [0.393, 9.435, 6.22], [3.767, 2.085, 8.287], [6.037, 2.273, 5.755], [2.039, 2.406, 6.251], [8.977, 3.139, 8.024], [6.831, 1.205, 8.354], [0.824, 10.16, 11.652], [0.237, 0.528, 5.921], [6.647, 10.227, 7.732], [4.456, 2.57, 5.614], [3.451, 2.866, 6.87], [3.297, 5.667, 12.488], [1.895, 8.942, 5.778], [0.874, 4.036, 11.908], [9.952, 2.892, 6.742], [6.951, 3.549, 5.244], [3.434, 4.455, 7.152], [9.718, 8.455, 5.626], [8.378, 7.651, 6.162], [3.119, 1.515, 10.48], [1.465, 3.514, 10.462], [3.227, 8.516, 6.633], [5.884, 8.009, 13.014], [9.803, 4.529, 11.766], [1.663, 9.737, 12.919], [3.613, 6.975, 6.305], [6.057, 2.76, 12.11], [5.896, 5.82, 10.878], [6.135, 9.835, 6.235], [8.772, 6.1, 9.911], [0.512, 7.299, 9.071], [4.29, 4.421, 12.233], [0.296, 9.447, 7.833], [5.799, 5.492, 6.61], [5.707, 4.178, 11.258], [1.381, 9.381, 10.337], [1.711, -0.264, 21.521], [5.546, 8.49, 21.042], [9.438, 3.19, 19.172], [0.343, -0.26, 22.994], [8.933, 5.348, 17.978], [9.548, 1.486, 22.621], [1.71, 6.736, 21.52], [9.548, 8.485, 22.624], [6.691, 1.304, 17.321], [1.354, 1.551, 17.292], [1.016, 6.766, 19.352], [9.159, 8.234, 17.696], [5.591, 6.739, 23.0], [7.715, 6.745, 16.951], [8.403, -0.264, 23.049], [5.425, 5.186, 18.913], [2.823, 1.486, 21.237], [10.645, 4.952, 18.932], [4.318, 9.976, 18.562], [8.885, 6.706, 15.334], [0.344, 6.739, 22.994], [8.403, 3.237, 23.048], [4.295, 8.485, 22.625], [6.96, 6.736, 21.526], [6.6, 8.618, 17.288], [0.296, 4.992, 21.037], [2.7, 0.001, 17.423], [8.071, 1.487, 21.238], [3.516, -0.184, 15.636], [9.55, -0.267, 19.208], [8.056, 3.422, 17.718], [1.71, 3.236, 21.52], [5.45, 8.375, 18.945], [8.402, 6.736, 23.051], [5.591, -0.262, 22.998], [8.072, 4.987, 21.237], [2.744, 3.58, 15.429], [5.473, 1.325, 18.874], [8.073, 8.486, 21.238], [5.592, 3.238, 23.0], [4.295, 4.986, 22.626], [1.346, 8.974, 17.107], [1.502, 3.268, 19.368], [4.296, 1.485, 22.627], [9.096, 1.484, 15.34], [6.143, 6.587, 15.592], [0.296, 8.491, 21.037], [5.545, 4.991, 21.043], [4.089, 4.512, 17.592], [0.343, 3.238, 22.992], [3.15, 3.237, 23.048], [3.778, 1.853, 18.053], [3.536, 6.199, 13.987], [10.616, 1.496, 18.928], [6.464, 3.2, 19.316], [6.96, -0.265, 21.526], [6.764, -0.301, 19.425], [8.891, 3.438, 15.873], [0.87, 3.032, 13.126], [3.151, -0.264, 23.049], [8.086, 10.071, 17.786], [0.296, 1.491, 21.035], [2.824, 8.487, 21.234], [1.567, -0.203, 19.377], [9.547, 4.986, 22.622], [6.959, 3.237, 21.526], [5.544, 1.492, 21.042], [2.498, 3.343, 17.357], [6.606, 4.832, 17.26], [3.15, 6.736, 23.047], [0.337, 8.613, 18.815], [2.823, 4.987, 21.236], [7.295, 6.561, 13.752], [8.267, 1.606, 11.464], [4.284, 6.84, 18.828], [9.178, 1.386, 17.415], [5.872, 10.484, 15.232], [4.824, 10.322, 12.541], [1.055, 4.749, 17.212], [8.289, 10.144, 15.687], [3.551, 8.603, 13.821], [6.814, 6.726, 19.301], [2.617, 1.565, 13.968], [10.757, 0.851, 14.787], [9.737, 9.979, 12.016], [10.284, 8.914, 15.057], [3.503, 6.74, 11.247], [4.769, 4.786, 15.418], [0.292, 4.754, 14.988]]}, "run_times": ["melt and quench of 2 cells with the learned potential PET-MAD, 64 runs (161 atoms): 2,506 to 7,075 s each on 4 vCPUs (AMD EPYC, Intel Xeon).", "r²SCAN relaxation, 128 runs (161 atoms): 135 to 1,122 s each on 16 vCPUs (AMD EPYC, Intel Xeon).", "HSE06 single point, 4 runs (161 atoms): 545 to 1,214 s each on 16 vCPUs (AMD EPYC, Intel Xeon)."]}